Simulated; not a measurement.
{"formula": "RhSb3", "space_group": "Im-3", "property": "Seebeck coefficient against doping and temperature", "of": {"carriers": "holes"}, "method": {"name": "Boltzmann equation at a constant relaxation time, on r²SCAN's bands with spin–orbit coupling", "program": "The DFT code and BoltzTraP2 26.3.1", "known_error": "In our tests on six undoped semimetals at 300 K, it had the wrong sign in four, and missed the measured coefficients by 9 to 177 μV/K. In later tests with the DFT code on ScAs and WSi₂, whose bands overlap by over 1 eV, it had the right signs, and missed their small coefficients by up to 7 μV/K. In our tests on 18 doped crystals with gaps under 1 eV in r²SCAN, it missed 76 measured coefficients by 24 μV/K in the median, and nine in ten by under 100."}, "notes": ["BoltzTraP2 interpolated the bands from 121 k-points that symmetry leaves distinct, and misses further points near the edges by about 2 meV.", "In an intermetallic compound of a transition metal, HSE06 can make the gap far too wide.", "The undoped values hang on the gap, and the coefficient above all on the assumption that electrons and holes have the same relaxation time.", "Each mass is that of one parabolic band with as many holes and the same conductivity or Seebeck coefficient. Those are of the holes alone, and count the undoped crystal's own among them.", "While one sign of carrier conducts, the coefficient depends on how the relaxation time changes with energy, and not on its length. The second set of values has scattering in proportion to the density of states, which in doped crystals missed measurements by more, nearly always falling short, and sometimes had the wrong sign.", "Doping only moves the Fermi level in the static crystal's bands, which is crude at 10²¹ per cm³. Phonon drag and polarons are left out, and whether the crystal can be so doped or so heated isn't calculated."], "caution": "Some of these results are doubtful; see the notes after them.", "structure": {"cell": {"a": 9.311}, "sites": [["Rh", "8c", 0.25, 0.25, 0.25], ["Sb", "24g", 0, 0.1543, 0.3397]], "relaxed_in": "r²SCAN", "starting_structure": "a measured one from the Crystallography Open Database"}, "values": {"net_doping_per_cm3": [1e+18, 1e+19, 1e+20, 1e+21], "seebeck_coefficient_microvolt_per_K": {"300 K": [73, 62, 26, null], "600 K": [42, 84, 55, null], "900 K": [37, 59, 90, null]}, "seebeck_coefficient_with_scattering_by_density_of_states_microvolt_per_K": {"300 K": [53, 4, -3, null], "600 K": [37, 21, -7, null], "900 K": [30, 24, -7, null]}, "conductivity_over_relaxation_time_1e18_per_ohm_m_s": {"300 K": [0.55, 2.1, 9.8, null], "600 K": [1.7, 2.3, 9.5, null], "900 K": [3.5, 3.8, 8.9, null]}, "undoped_seebeck_coefficient_microvolt_per_K": {"300 K": 24, "600 K": 34, "900 K": 35}, "undoped_seebeck_coefficient_with_scattering_by_density_of_states_microvolt_per_K": {"300 K": 69, "600 K": 39, "900 K": 31}, "undoped_conductivity_over_relaxation_time_1e18_per_ohm_m_s": {"300 K": 0.45, "600 K": 1.7, "900 K": 3.4}, "undoped_carriers_of_each_sign_per_cm3": {"300 K": 9.9e+17, "600 K": 6.7e+18, "900 K": 2e+19}, "fermi_level_below_the_valence_band_top_eV": {"300 K": [0.06, 0.18, 0.47, null], "600 K": [0.13, 0.18, 0.45, null], "900 K": [0.19, 0.21, 0.42, null]}, "conductivity_mass_in_electron_masses": {"300 K": [0.084, 0.13, 0.29, null], "600 K": [0.14, 0.16, 0.3, null], "900 K": [0.2, 0.21, 0.32, null]}, "seebeck_mass_in_electron_masses": {"300 K": [0.065, 0.098, 0.18, null], "600 K": [0.1, 0.11, 0.2, null], "900 K": [0.14, 0.15, 0.24, null]}, "highest_power_factor_over_relaxation_time_1e10_W_per_m_K2_s": {"300 K": 0.81, "600 K": 3.0, "900 K": 9.4}, "doping_at_that_power_factor_per_cm3": {"300 K": 1e+19, "600 K": 1e+20, "900 K": 2e+20}, "seebeck_coefficient_at_that_power_factor_microvolt_per_K": {"300 K": 59, "600 K": 52, "900 K": 88}, "gap_of_these_bands_eV": 0.0}, "ground_state": {"method": "r²SCAN", "program": "dft", "energy_above_hull_meV_per_atom": 0, "magnetic_order": "none"}, "notes_on_the_results": {"notes": ["The undoped crystal's own electrons and holes change the coefficient by 10 μV/K or more up to 10¹⁸ per cm³ at 300 K, up to 10¹⁹ at 600 K and up to 10¹⁹ at 900 K, and the second set's often at heavier doping and lower temperature too. Those values hang on the gap, and on giving electrons and holes the same relaxation time. HSE06 gives these bands a gap of 0.09 eV.", "The bands have next to no gap or overlap, against a gap or overlap of under 0.05 eV without spin–orbit coupling. A narrow gap or an overlap can change much with the method, and these results with it.", "Within 0.3 eV of their top, the valence bands have maxima at Γ (one valley).", "If the real crystal has a gap, even HSE06 may leave it too narrow or closed, since the structure was relaxed without one, which can move the bonds that set it.", "A null Seebeck coefficient at one doping is where the Fermi level would lie over 0.5 eV beyond the gap, which wasn't calculated.", "The highest power factor is sought among the dopings of 10¹⁷ to 10²¹ per cm³ that give the coefficient the carriers' own sign, and leave the Fermi level within 0.5 eV of the gap. At 600 and 900 K it is still rising at one of those limits. At 300, 600 and 900 K its coefficient is under 100 μV/K in size, so the carriers' own conduction of heat would leave a poor thermoelectric.", "The remaining notes are on the crystal's structure and ground state.", "The ground state's bands, in r²SCAN, touch or overlap only slightly, and that functional can close a real gap."]}, "run_times": {"this_property": ["r²SCAN+SOC single point with band energies, 4 runs (16 atoms, 5×5×5 k-mesh): from 21 s (bands at 11 k-points) to 62 s (bands at 66 k-points) on 16 vCPUs (AMD EPYC), summing to 2.6 min.", "BoltzTraP2, band interpolation and Boltzmann transport (16 atoms, 10 bands, 121 irreducible k-points): 4 s on 4 vCPUs (AMD EPYC).", "BoltzTraP2, band interpolation and search for valleys (16 atoms, 10 bands, 121 irreducible k-points): 4 s on 4 vCPUs (AMD EPYC).", "Together these used 42 vCPU-minutes."]}}